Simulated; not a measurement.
{"series": "Ions by the loss of Cl from CoClX, in the gas", "what_changes": "the ligand X", "about": "These values are gathered from the members' own records, and the series may have further members that aren't given here. A pair of members is compared in the methods that have both. The methods disagree on it if two put it in opposite orders, each by more than any stated margin, and it's otherwise too close to tell if one is within that margin. Signs are counted likewise. A percentage is null where the mean size is within the margin. Agreement between methods doesn't show that they're right.", "quantities": [{"quantity": "the threshold at 0 K of dissociative attachment, with the electron on what is lost, in eV", "methods_and_checks": ["A threshold is the least energy that an electron has to bring for the parts at rest, with no barrier or resonance calculated, and a negative one means that the step gives out energy. Single points in PySCF, in a triple-zeta basis with diffuse functions (quadruple zeta for CCSD(T)), on ωB97X-D3(BJ) structures, with a shared spin–orbit shift and, unless the value is vertical, zero-point energy. A member may never have been made. Each ion has the lowest form that any start reached. Other isomers weren't searched for, and may lie lower. Thresholds of attachment aren't checked against measurements."], "members": [{"member": "e⁻ + CoHCl → CoH + Cl⁻ (X = H)", "note": "In the reference determinant of CCSD(T), CoH is a mixture of spins (⟨S²⟩ is 2.36, against 2.00 for a pure triplet), which makes CCSD(T) and B2GP-PLYP-D3(BJ) less sure. In B2GP-PLYP-D3(BJ), CoH slid away from the electronic state that it started in.", "ωB97M-V": 0.34, "PBE0-D3(BJ)": 0.51, "r²SCAN-D4": 0.39, "B2GP-PLYP-D3(BJ)": 0.95, "CCSD(T)": 0.58}, {"member": "e⁻ + CoFCl → CoF + Cl⁻ (X = F)", "note": "The methods disagree on the spin of CoF: the quintet is lower in B2GP-PLYP-D3(BJ), by up to 0.10 eV. The relaxed CoF is taken as the triplet in every method. In ωB97M-V, CoF is a mixture of spins (⟨S²⟩ is 2.34, against 2.00 for a pure triplet), and no energy is corrected for that.", "ωB97M-V": 0.67, "PBE0-D3(BJ)": 0.85, "r²SCAN-D4": 0.76, "B2GP-PLYP-D3(BJ)": 0.95, "CCSD(T)": 0.92}, {"member": "e⁻ + CoCl2 → CoCl + Cl⁻ (X = Cl)", "note": "In the reference determinant of CCSD(T), CoCl is a mixture of spins (⟨S²⟩ is 2.62, against 2.00 for a pure triplet), which makes CCSD(T) and B2GP-PLYP-D3(BJ) less sure. In B2GP-PLYP-D3(BJ), CoCl slid away from the electronic state that it started in.", "ωB97M-V": 0.57, "PBE0-D3(BJ)": 0.73, "r²SCAN-D4": 0.77, "B2GP-PLYP-D3(BJ)": 1.09, "CCSD(T)": 0.9}, {"member": "e⁻ + CoClBr → CoBr + Cl⁻ (X = Br)", "note": "In the reference determinant of B2GP-PLYP-D3(BJ), CoBr is a mixture of spins (⟨S²⟩ is 2.90, against 2.00 for a pure triplet), which makes B2GP-PLYP-D3(BJ) less sure. In B2GP-PLYP-D3(BJ), CoBr slid away from the electronic state that it started in.", "ωB97M-V": 0.51, "PBE0-D3(BJ)": 0.67, "r²SCAN-D4": 0.72, "B2GP-PLYP-D3(BJ)": 1.09, "CCSD(T)": 0.76}, {"member": "e⁻ + CoCl(NH2) → Co(NH2) + Cl⁻ (X = NH2, amido)", "note": "In r²SCAN-D4 and B2GP-PLYP-D3(BJ), CoCl(NH2) slid away from the electronic state that it started in. In ωB97M-V, Co(NH2) is a mixture of spins (⟨S²⟩ is 2.20, against 2.00 for a pure triplet), and no energy is corrected for that.", "ωB97M-V": 0.86, "PBE0-D3(BJ)": 1.03, "r²SCAN-D4": 1.01, "B2GP-PLYP-D3(BJ)": 1.18, "CCSD(T)": 1.08}, {"member": "e⁻ + CoCl(OH) → Co(OH) + Cl⁻ (X = OH, hydroxo)", "note": "In ωB97M-V, Co(OH) is a mixture of spins (⟨S²⟩ is 2.29, against 2.00 for a pure triplet), and no energy is corrected for that.", "ωB97M-V": 0.86, "PBE0-D3(BJ)": 0.96, "r²SCAN-D4": 0.97, "B2GP-PLYP-D3(BJ)": 1.11, "CCSD(T)": 1.06}], "agreement": {"margin": 0.05, "all methods": {"on_each_member's_sign": {"agree": 6, "disagree": 0}, "on_each_pair's_order": {"agree": 8, "disagree": 2, "too_close_to_tell": 5}}, "PBE0-D3(BJ) against ωB97M-V": {"on_each_member's_sign": {"agree": 6, "disagree": 0}, "on_each_pair's_order": {"agree": 14, "disagree": 0, "too_close_to_tell": 1}, "mean_difference": 0.157, "mean_absolute_difference_as_percent_of_the_mean_size": 24.7, "mean_absolute_difference_in_changes_between_members_as_percent_of_their_mean_size": 11.7}, "r²SCAN-D4 against ωB97M-V": {"on_each_member's_sign": {"agree": 6, "disagree": 0}, "on_each_pair's_order": {"agree": 11, "disagree": 0, "too_close_to_tell": 4}, "mean_difference": 0.135, "mean_absolute_difference_as_percent_of_the_mean_size": 21.3, "mean_absolute_difference_in_changes_between_members_as_percent_of_their_mean_size": 31.2}, "B2GP-PLYP-D3(BJ) against ωB97M-V": {"on_each_member's_sign": {"agree": 6, "disagree": 0}, "on_each_pair's_order": {"agree": 8, "disagree": 2, "too_close_to_tell": 5}, "mean_difference": 0.427, "mean_absolute_difference_as_percent_of_the_mean_size": 67.2, "mean_absolute_difference_in_changes_between_members_as_percent_of_their_mean_size": 77.3}, "CCSD(T) against ωB97M-V": {"on_each_member's_sign": {"agree": 6, "disagree": 0}, "on_each_pair's_order": {"agree": 13, "disagree": 0, "too_close_to_tell": 2}, "mean_difference": 0.248, "mean_absolute_difference_as_percent_of_the_mean_size": 39.1, "mean_absolute_difference_in_changes_between_members_as_percent_of_their_mean_size": 20.0}}}, {"quantity": "the threshold at 0 K of dissociative ionisation, in eV", "methods_and_checks": ["A threshold is the least energy that an electron has to bring for the parts at rest, with no barrier or resonance calculated, and a negative one means that the step gives out energy. Single points in PySCF, in a triple-zeta basis with diffuse functions (quadruple zeta for CCSD(T)), on ωB97X-D3(BJ) structures, with a shared spin–orbit shift and, unless the value is vertical, zero-point energy. A member may never have been made. Each ion has the lowest form that any start reached. Other isomers weren't searched for, and may lie lower. The check that follows covers only the members that are marked as within it. On 16 measured thresholds of dissociative ionisation (of halomethanes, three hydrides and three carbonyls), ωB97M-V is off by a mean of 0.25 eV (2.1%), which passes the limit of 3% that was set beforehand, as do its trends."], "members": [{"member": "e⁻ + CoHCl → CoH⁺ + Cl + 2 e⁻ (X = H)", "ωB97M-V": 12.0, "PBE0-D3(BJ)": 11.99, "r²SCAN-D4": 12.15, "B2GP-PLYP-D3(BJ)": 11.96, "CCSD(T)": 12.01}, {"member": "e⁻ + CoFCl → CoF⁺ + Cl + 2 e⁻ (X = F)", "ωB97M-V": 12.96, "PBE0-D3(BJ)": 13.0, "r²SCAN-D4": 13.12, "B2GP-PLYP-D3(BJ)": 12.93, "CCSD(T)": 13.01}, {"member": "e⁻ + CoCl2 → CoCl⁺ + Cl + 2 e⁻ (X = Cl)", "ωB97M-V": 12.91, "PBE0-D3(BJ)": 12.84, "r²SCAN-D4": 13.04, "B2GP-PLYP-D3(BJ)": 12.85, "CCSD(T)": 12.97}, {"member": "e⁻ + CoClBr → CoBr⁺ + Cl + 2 e⁻ (X = Br)", "note": "In r²SCAN-D4, CoBr⁺ slid away from the electronic state that it started in.", "ωB97M-V": 12.74, "PBE0-D3(BJ)": 12.64, "r²SCAN-D4": 12.77, "B2GP-PLYP-D3(BJ)": 12.69, "CCSD(T)": 12.81}, {"member": "e⁻ + CoCl(NH2) → Co(NH2)⁺ + Cl + 2 e⁻ (X = NH2, amido)", "note": "In r²SCAN-D4 and B2GP-PLYP-D3(BJ), CoCl(NH2) slid away from the electronic state that it started in.", "ωB97M-V": 11.77, "PBE0-D3(BJ)": 11.73, "r²SCAN-D4": 11.85, "B2GP-PLYP-D3(BJ)": 11.8, "CCSD(T)": 11.85}, {"member": "e⁻ + CoCl(OH) → Co(OH)⁺ + Cl + 2 e⁻ (X = OH, hydroxo)", "ωB97M-V": 12.48, "PBE0-D3(BJ)": 12.42, "r²SCAN-D4": 12.6, "B2GP-PLYP-D3(BJ)": 12.44, "CCSD(T)": 12.53}], "agreement": {"margin": 0.05, "all methods": {"on_each_member's_sign": {"agree": 6, "disagree": 0}, "on_each_pair's_order": {"agree": 14, "disagree": 0, "too_close_to_tell": 1}}, "PBE0-D3(BJ) against ωB97M-V": {"on_each_member's_sign": {"agree": 6, "disagree": 0}, "on_each_pair's_order": {"agree": 14, "disagree": 0, "too_close_to_tell": 1}, "mean_difference": -0.04, "mean_absolute_difference_as_percent_of_the_mean_size": 0.4, "mean_absolute_difference_in_changes_between_members_as_percent_of_their_mean_size": 10.1}, "r²SCAN-D4 against ωB97M-V": {"on_each_member's_sign": {"agree": 6, "disagree": 0}, "on_each_pair's_order": {"agree": 14, "disagree": 0, "too_close_to_tell": 1}, "mean_difference": 0.112, "mean_absolute_difference_as_percent_of_the_mean_size": 0.9, "mean_absolute_difference_in_changes_between_members_as_percent_of_their_mean_size": 9.7}, "B2GP-PLYP-D3(BJ) against ωB97M-V": {"on_each_member's_sign": {"agree": 6, "disagree": 0}, "on_each_pair's_order": {"agree": 14, "disagree": 0, "too_close_to_tell": 1}, "mean_difference": -0.0317, "mean_absolute_difference_as_percent_of_the_mean_size": 0.3, "mean_absolute_difference_in_changes_between_members_as_percent_of_their_mean_size": 5.7}, "CCSD(T) against ωB97M-V": {"on_each_member's_sign": {"agree": 6, "disagree": 0}, "on_each_pair's_order": {"agree": 14, "disagree": 0, "too_close_to_tell": 1}, "mean_difference": 0.0533, "mean_absolute_difference_as_percent_of_the_mean_size": 0.4, "mean_absolute_difference_in_changes_between_members_as_percent_of_their_mean_size": 4.7}}}, {"quantity": "the threshold at 0 K of dissociative attachment, with the electron on what remains, in eV", "methods_and_checks": ["A threshold is the least energy that an electron has to bring for the parts at rest, with no barrier or resonance calculated, and a negative one means that the step gives out energy. Single points in PySCF, in a triple-zeta basis with diffuse functions (quadruple zeta for CCSD(T)), on ωB97X-D3(BJ) structures, with a shared spin–orbit shift and, unless the value is vertical, zero-point energy. A member may never have been made. Each ion has the lowest form that any start reached. Other isomers weren't searched for, and may lie lower. Thresholds of attachment aren't checked against measurements."], "members": [{"member": "e⁻ + CoHCl → CoH⁻ + Cl (X = H)", "note": "The methods disagree on the spin of CoH⁻: the doublet is lower in B2GP-PLYP-D3(BJ), by up to 0.23 eV. The relaxed CoH⁻ is taken as the quartet in every method.", "ωB97M-V": 3.43, "PBE0-D3(BJ)": 3.39, "r²SCAN-D4": 3.21, "B2GP-PLYP-D3(BJ)": 3.76, "CCSD(T)": 3.46}, {"member": "e⁻ + CoFCl → CoF⁻ + Cl (X = F)", "ωB97M-V": 2.84, "PBE0-D3(BJ)": 2.89, "r²SCAN-D4": 2.79, "B2GP-PLYP-D3(BJ)": 2.88, "CCSD(T)": 2.85}, {"member": "e⁻ + CoCl2 → CoCl⁻ + Cl (X = Cl)", "ωB97M-V": 2.8, "PBE0-D3(BJ)": 2.79, "r²SCAN-D4": 2.77, "B2GP-PLYP-D3(BJ)": 2.89, "CCSD(T)": 2.85}, {"member": "e⁻ + CoClBr → CoBr⁻ + Cl (X = Br)", "note": "The methods disagree on the spin of CoBr⁻: the doublet is lower in B2GP-PLYP-D3(BJ), by up to 0.02 eV. The relaxed CoBr⁻ is taken as the quartet in every method.", "ωB97M-V": 2.72, "PBE0-D3(BJ)": 2.71, "r²SCAN-D4": 2.69, "B2GP-PLYP-D3(BJ)": 2.83, "CCSD(T)": 2.77}, {"member": "e⁻ + CoCl(NH2) → Co(NH2)⁻ + Cl (X = NH2, amido)", "note": "In r²SCAN-D4 and B2GP-PLYP-D3(BJ), CoCl(NH2) slid away from the electronic state that it started in.", "ωB97M-V": 3.6, "PBE0-D3(BJ)": 3.61, "r²SCAN-D4": 3.61, "B2GP-PLYP-D3(BJ)": 3.65, "CCSD(T)": 3.54}, {"member": "e⁻ + CoCl(OH) → Co(OH)⁻ + Cl (X = OH, hydroxo)", "ωB97M-V": 3.36, "PBE0-D3(BJ)": 3.32, "r²SCAN-D4": 3.34, "B2GP-PLYP-D3(BJ)": 3.36, "CCSD(T)": 3.32}], "agreement": {"margin": 0.05, "all methods": {"on_each_member's_sign": {"agree": 6, "disagree": 0}, "on_each_pair's_order": {"agree": 11, "disagree": 2, "too_close_to_tell": 2}}, "PBE0-D3(BJ) against ωB97M-V": {"on_each_member's_sign": {"agree": 6, "disagree": 0}, "on_each_pair's_order": {"agree": 14, "disagree": 0, "too_close_to_tell": 1}, "mean_difference": -0.00667, "mean_absolute_difference_as_percent_of_the_mean_size": 0.9, "mean_absolute_difference_in_changes_between_members_as_percent_of_their_mean_size": 8.8}, "r²SCAN-D4 against ωB97M-V": {"on_each_member's_sign": {"agree": 6, "disagree": 0}, "on_each_pair's_order": {"agree": 13, "disagree": 1, "too_close_to_tell": 1}, "mean_difference": -0.0567, "mean_absolute_difference_as_percent_of_the_mean_size": 1.9, "mean_absolute_difference_in_changes_between_members_as_percent_of_their_mean_size": 18.2}, "B2GP-PLYP-D3(BJ) against ωB97M-V": {"on_each_member's_sign": {"agree": 6, "disagree": 0}, "on_each_pair's_order": {"agree": 12, "disagree": 1, "too_close_to_tell": 2}, "mean_difference": 0.103, "mean_absolute_difference_as_percent_of_the_mean_size": 3.3, "mean_absolute_difference_in_changes_between_members_as_percent_of_their_mean_size": 27.9}, "CCSD(T) against ωB97M-V": {"on_each_member's_sign": {"agree": 6, "disagree": 0}, "on_each_pair's_order": {"agree": 14, "disagree": 0, "too_close_to_tell": 1}, "mean_difference": 0.00667, "mean_absolute_difference_as_percent_of_the_mean_size": 1.3, "mean_absolute_difference_in_changes_between_members_as_percent_of_their_mean_size": 12.3}}}]}